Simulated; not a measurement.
{"formula": "LaZrSb2", "space_group": "R-3m", "property": "orbital make-up of the electronic states", "method": {"name": "r²SCAN+rVV10, with Löwdin's projections of the states", "program": "our DFT code", "known_error": "In our tests on 61 crystals, our DFT code and VASP agreed within 0.05 eV on a centre and 1 point on a share nine times in ten, but another choice of orbitals often changes a share by 10 to 60% of itself, and typically moves a centre by 0.1 eV, or by 0.3 for an early metal's d and 0.7 for a metal's p."}, "notes": ["Our DFT code projects the states on free atoms' orbitals, made orthogonal by Löwdin's method, and our own script averages over energy, so counts and shares are approximate.", "A shell's centre is the mean energy of the middle 80% of its filled states, over all its element's atoms, and its marks are the means around their 10% and 90% points. Its count includes its share of the bonds, so a formally empty shell has one too.", "Energies are from the Fermi level, and states are counted down to −12 eV, or −17 for La 5d, Zr 4d, Sb 5s and Sb 5p. A shell may have gaps between its marks, so its centre is a mean and needn't be a level. Weight in a distant band can pull a mark far out, and the centre too.", "Densities of states are of both spins, and are converged to about 5%, except beside narrow peaks and in dips. Those at the Fermi level are averaged over about 0.1 eV, so beside a steep edge they take in its tail.", "The rest of the states lies in shells that aren't named, such as most elements' outer s, or in no orbital, as between the atoms. Most metals' empty p shells aren't projected on, so their neighbours' counts and shares take in part of that weight.", "The d shell of La is wide enough to take in part of the neighbours' states, so its weight in the filled states and at the Fermi level can be too high.", "The f shell of La is empty in the free atom, so its count is mixed in from other states, and its weight in the filled states and at the Fermi level depends much on the projection.", "These states are calculated without spin–orbit coupling, which would split Sb 5p."], "values": {"filled_shells": {"La 5d": {"electrons_per_atom": 2.2, "centre_eV": null, "lower_mark_eV": null, "upper_mark_eV": -0.8}, "La 4f": {"electrons_per_atom": 0.2, "centre_eV": -1.68, "lower_mark_eV": -4.6, "upper_mark_eV": -0.2}, "Zr 4d": {"electrons_per_atom": 3.0, "centre_eV": -2.59, "lower_mark_eV": null, "upper_mark_eV": -0.4}, "Sb 5s": {"electrons_per_atom": 1.5, "centre_eV": -9.61, "lower_mark_eV": -10.2, "upper_mark_eV": -8.7}, "Sb 5p": {"electrons_per_atom": 3.7, "centre_eV": -2.89, "lower_mark_eV": -4.2, "upper_mark_eV": -1.6}}, "states_at_the_fermi_level_per_eV_per_atom": 0.57, "mean_states_per_eV_per_atom_in_ranges_from_the_fermi_level": {"−1.5 to 0 eV": 0.26, "−0.3 to 0 eV": 0.44, "0 to 0.3 eV": 0.59, "0 to 1.5 eV": 0.99}, "shares_at_the_fermi_level_percent": {"Zr 4d": 57, "La 5d": 20, "Sb 5p": 11, "La 4f": 6, "Sb 5s": 1, "the rest": 5}, "states_at_the_fermi_level_per_eV_per_atom_of_its_element": {"La 5d": 0.46, "La 4f": 0.14, "Zr 4d": 1.29, "Sb 5s": 0.007, "Sb 5p": 0.12}}, "structure": {"cell": {"a": 4.322, "c": 21.561}, "sites": [["La", "3a", 0, 0, 0], ["Zr", "3b", 0, 0, 0.5], ["Sb", "6c", 0, 0, 0.2404]], "relaxed_in": "r²SCAN+rVV10", "starting_structure": "a calculated one from the Alexandria database"}, "ground_state": {"method": "r²SCAN+rVV10", "program": "our DFT code", "energy_above_hull_meV_per_atom": 57, "magnetic_order": "none"}, "notes_on_the_results": {"notes": ["Part of La 5d lies far down, among the s bands, which pull its lower mark down to −7.9 eV, and can pull its centre too, which comes out at −2.84 eV, so neither is given as a value.", "Part of Zr 4d lies far down, among the s bands, which pull its lower mark down to −6.3 eV, so that isn't given as a value.", "Within 1.5 eV of the Fermi level the density of states, per eV and atom and averaged over about 0.1 eV, is highest (2.06) at +1.30 eV. Within 1.5 eV of the Fermi level it is lowest (0.15) at −0.95 eV."]}, "run_times": {"this_property": ["Our DFT code, r²SCAN+rVV10 single point with density of states (4 atoms, 10×10×10 k-mesh, 18×18×18 k-mesh for the density of states): 14 s on 16 vCPUs (AMD EPYC)."]}}